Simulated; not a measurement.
{"formula": "SrCaCr(PO4)2", "space_group": "P-1", "property": "relaxed structure and formation energy", "method": {"name": "r²SCAN+U (U = 1 eV on Cr)", "program": "dft", "known_error": "On oxides and halides with a U in our tests, it missed measured formation enthalpies by 0.03 eV per atom and volumes by 1% on average. Its competing phases and elements may have used any of our builds. Put on one zero, their energies agreed within 0.13 meV per atom in nine of ten, but about one magnetic run in fifty ended in another state."}, "notes": ["A learned potential took the relaxation's first steps, and DFT finished it. No distortion of lower symmetry was looked for, except any that an order of spins or orbitals brings, so the crystal may be unstable against one.", "The hull is built from a list of measured and predicted phases of these elements, in the same method. Most of those were relaxed by a learned potential and then loosely by DFT, which in a few left the potential's cell as it was.", "The energies of the metals with a U, and of O₂, F₂ and Cl₂, each have a shift that is fitted to measured formation enthalpies.", "A label such as P1 counts that element's sites, in the structure's order.", "Our list of phases has no other structure of this formula, so none was compared.", "In our tests on oxides, the gap in r²SCAN with a U missed measured ones by 0.5 eV on average, and was about as often too wide as too narrow.", "r²SCAN+U can choose the wrong magnetic order, or give one to a crystal that really has none."], "caution": "Some of these results are doubtful; see the notes after them.", "structure": {"cell": {"a": 5.87, "b": 6.677, "c": 9.322, "alpha": 107.83, "beta": 105.42, "gamma": 95.33}, "sites": [["Sr", "2i", 0.1939, 0.1989, 0.4257], ["Ca", "2i", 0.4665, 0.5813, 0.8282], ["Cr", "2i", 0.1373, 0.8469, 0.037], ["P", "2i", 0.131, 0.5914, 0.2738], ["P", "2i", 0.3622, 0.0273, 0.7886], ["O", "2i", 0.1086, 0.4063, 0.117], ["O", "2i", 0.0704, 0.4552, 0.658], ["O", "2i", 0.1859, 0.9081, 0.8465], ["O", "2i", 0.1184, 0.8, 0.2374], ["O", "2i", 0.2413, 1.0032, 0.6181], ["O", "2i", 0.381, 0.5931, 0.3827], ["O", "2i", 0.4152, 0.0883, 0.1961], ["O", "2i", 0.4594, 0.2632, 0.8994]], "relaxed_in": "r²SCAN+U (U = 1 eV on Cr)", "before_relaxation": {"source": "a calculated one from the Materials Project", "space_group": "P-1", "cell": {"a": 5.918, "b": 6.932, "c": 9.46, "alpha": 108.95, "beta": 102.37, "gamma": 98.57}, "sites": [["Sr", "2i", 0.2234, 0.1897, 0.4383], ["Ca", "2i", 0.4989, 0.581, 0.8363], ["Cr", "2i", 0.155, 0.8437, 0.0485], ["P", "2i", 0.1117, 0.5838, 0.2729], ["P", "2i", 0.3389, 0.0285, 0.7933], ["O", "2i", 0.0916, 0.4136, 0.1104], ["O", "2i", 0.1131, 0.4531, 0.6724], ["O", "2i", 0.1466, 0.9383, 0.86], ["O", "2i", 0.1532, 0.8004, 0.2554], ["O", "2i", 0.2259, 0.9943, 0.6229], ["O", "2i", 0.3401, 0.5635, 0.3812], ["O", "2i", 0.4529, 0.0911, 0.1942], ["O", "2i", 0.454, 0.2648, 0.8973]]}}, "values": {"formation_energy_eV_per_atom": -2.919, "energy_above_hull_meV_per_atom": 34, "band_gap_eV": 3.2, "gap_is_direct": false, "least_direct_gap_eV": 3.22, "density_g_per_cm3": 3.73, "volume_Å3_per_atom": 12.66, "magnetic_order": "antiferromagnetic", "kind_of_order_is_decided_in_this_method": true, "net_moment_μB_per_formula_unit": 0.0, "dimensions_of_bonding": 3, "is_polar": false, "nearest_neighbours_Å": {"P–O": 1.51, "Cr–O": 1.99, "Ca–O": 2.33, "Sr–O": 2.5}, "neighbours": {"Sr": "9 O at 2.50 to 3.08 Å [1 more O at 3.50 Å]", "Ca": "7 O (6 at 2.33 to 2.41 and 1 at 2.84 Å)", "Cr": "6 O (4 at 1.99 to 2.05, 1 at 2.52 and 1 at 2.84 Å) and 1 Cr at 2.85 Å [1 more O at 3.25 Å]", "P1 and P2": "4 O at 1.51 to 1.57 Å", "O1": "1 P at 1.56 Å, 1 Cr at 1.99 Å (P–O–Cr 137°) and 1 Ca at 2.40 Å", "O2 and O6": "1 P at 1.53 to 1.54 Å, 1 Ca at 2.34 to 2.40 Å and 2 Sr (1 at 2.61 to 2.63 and 1 at 2.94 to 3.08 Å)", "O3": "1 P at 1.55 Å, 2 Cr at 2.02 and 2.84 Å, 1 Sr at 2.74 Å and 1 Ca at 2.84 Å", "O4": "1 P at 1.53 Å, 1 Cr at 2.02 Å (P–O–Cr 127°) and 1 Sr at 2.62 Å", "O5": "1 P at 1.51 Å and 2 Sr at 2.50 and 2.64 Å", "O7": "1 P at 1.57 Å, 1 Cr at 2.05 Å (P–O–Cr 103°), 1 Ca at 2.35 Å and 1 Sr at 2.74 Å", "O8": "1 P at 1.55 Å, 2 Ca at 2.33 and 2.41 Å and 1 Cr at 2.52 Å"}, "shortest_distances_of_other_pairs_Å": {"Cr–P": 2.85, "Ca–P": 2.97, "Sr–P": 3.27, "Ca–Cr": 3.35, "Sr–Cr": 3.57, "Ca–Ca": 3.62, "Sr–Ca": 3.65}, "lowest_mixture_of_other_formulas": [{"formula": "Sr2P2O7", "space_group": "Pnma", "share_of_atoms": 0.423, "formation_energy_eV_per_atom": -3.117, "structure_is_from": "the Materials Project"}, {"formula": "Ca9Cr(PO4)7", "space_group": "R3c", "share_of_atoms": 0.378, "formation_energy_eV_per_atom": -3.154}, {"formula": "Cr2O3", "space_group": "R-3c", "share_of_atoms": 0.164, "formation_energy_eV_per_atom": -2.375, "structure_is_from": "the Materials Project"}, {"formula": "CaCr2O(PO4)2", "space_group": "Pnma", "share_of_atoms": 0.02, "formation_energy_eV_per_atom": -2.711, "structure_is_from": "the Materials Project"}, {"formula": "P", "share_of_atoms": 0.015}], "energy_above_that_mixture_meV_per_atom": 34}, "notes_on_the_results": {"notes": ["Through its 9 O, Sr shares a face with 1 Cr, edges with 3 Sr, 3 Ca and 2 P, and corners with 1 Cr and 5 P. Through its 7 O, Ca shares edges with 3 Sr, 1 Ca, 1 Cr and 2 P, and corners with 4 Cr and 3 P. Through its 6 O, Cr shares a face with 1 Sr, edges with 1 Ca, 1 Cr and 1 P, and corners with 1 Sr, 4 Ca and 4 P. Through its 4 O, P1 shares edges with 1 Sr and 1 Ca, and corners with 3 Sr, 1 Ca and 2 Cr. Through its 4 O, P2 shares edges with 1 Sr, 1 Ca and 1 Cr, and corners with 2 Sr, 2 Ca and 2 Cr.", "The formation energy is relative to fcc Sr (ferromagnetic in r²SCAN, unlike the real metal; the moments lower that metal by about 8 meV per Sr atom), fcc Ca, Cr's fitted energy, black P (measured enthalpies usually start from red P or else from white P, which lies higher) and O₂'s fitted energy.", "Occupations of the d shells' natural orbitals, out of 1 for each spin, with U = 1 eV on Cr: Cr, majority 0.99 × 2, 0.98, 0.91, 0.23 and minority 0.17, 0.09, 0.06, 0.05, 0.04.", "The electrons with a U may settle in several states, and this is the lowest that a search found in this cell.", "The band gap is indirect, from the zone-boundary point k = (0, 0, 0.5) to the zone-boundary point k = (0, 0.5, −0.5). The least direct gap lies at the zone-boundary point k = (0, 0.5, −0.5). Here k is in the reciprocal axes of the conventional cell."]}, "run_times": {"relaxation_and_ground_state": ["The learned potential PET-OMat, first guess at the structure, which DFT may not use (26 atoms): 14 s on 4 vCPUs (AMD EPYC).", "r²SCAN+U single point, 38 runs (spin-polarised): from 11 s (26 atoms, 36 k-points) to 71 s (26 atoms, 140 k-points) on 16 vCPUs (AMD EPYC), summing to 14 min.", "r²SCAN+U search for the lowest filling of the orbitals, 2 runs (26 atoms, 12 k-points, spin-polarised, light settings): 39 to 50 s each on 4 vCPUs (AMD EPYC).", "r²SCAN+U relaxation, 2 runs (26 atoms, 36 k-points, spin-polarised): 37 s (6 steps) and 59 s (11 steps) on 16 vCPUs (AMD EPYC).", "r²SCAN+U single point with band energies, 3 runs (26 atoms, 140 k-points, spin-polarised): from 66 s (bands at 15 k-points) to 2.3 min (bands at 147 k-points) on 16 vCPUs (AMD EPYC), summing to 4.8 min.", "Together these used 5.7 vCPU-hours."]}}